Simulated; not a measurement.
{"formula": "Ba2Bi2O2Se3", "space_group": "C2/m", "property": "effective masses", "method": {"name": "r²SCAN+rVV10 without spin–orbit coupling or phonons, as the bare bands' conductivity masses, averaged over each edge's carriers at 300 K", "program": "The DFT code and BoltzTraP2 26.3.1", "known_error": "Without spin–orbit coupling, masses in compounds of Tl, Pb, Bi, Po or At can be far off, and in our tests on two lead chalcogenides were about four times the measured ones or more."}, "notes": ["A carrier's mass is the harmonic mean over directions.", "The distance to the next band is the least at one k-point, among the states within 0.1 eV of the edge.", "Spin–orbit coupling on its heavy atoms can change the masses markedly.", "Coordinates of k are in the reciprocal axes of the conventional cell.", "The remaining notes are on the crystal's structure and ground state.", "Without spin–orbit coupling, the gap in r²SCAN+rVV10 of a compound of Pb, Bi or Po can be far wider than the real one, as it is in PbTe and Bi₂Te₃.", "With spin–orbit coupling a gap in r²SCAN+rVV10 is usually too narrow, so it needn't be nearer the real one than the gap without."], "values": {"electron_mass_mₑ": 0.39, "electron_masses_by_direction_mₑ": {"along b": 0.14, "at 16° from a": 3.1, "at 16° from the normal to the ab plane": 5.2}, "electron_density_of_states_mass_mₑ": 1.3, "effective_density_of_conduction_states_at_300_K_per_cm3": 3.7e+19, "conduction_bottom_at": "zone-boundary point k = (1, 0, −0.5)", "distance_to_the_next_conduction_band_eV": 0.73, "hole_mass_mₑ": 0.56, "hole_masses_by_direction_mₑ": {"at 7° from the normal to the bc plane": 0.35, "along b": 0.57, "at 7° from c": 1.3}, "hole_density_of_states_mass_mₑ": 0.83, "effective_density_of_valence_states_at_300_K_per_cm3": 1.9e+19, "valence_top_at": "zone-boundary point k = (1, 0, 0)", "distance_to_the_next_valence_band_eV": 0.9}, "structure": {"cell": {"a": 13.905, "b": 4.18, "c": 9.781, "beta": 123.6}, "sites": [["Ba", "4i", 0.0989, 0, 0.3963], ["Bi", "4i", 0.3135, 0, 0.8668], ["O", "4i", 0.3138, 0, 0.6543], ["Se", "2a", 0, 0, 0], ["Se", "4i", 0.3611, 0, 0.2709]], "relaxed_in": "r²SCAN+rVV10", "starting_structure": "a measured one from the Crystallography Open Database"}, "ground_state": {"method": "r²SCAN+rVV10", "program": "dft", "energy_above_hull_meV_per_atom": 0, "magnetic_order": "none"}, "notes_on_the_results": {"notes": ["The remaining notes are on the crystal's structure and ground state.", "The crystal's relaxation began in space group P2_1/c with 18 atoms in the primitive cell, and ended within 0.03 Å of the higher symmetry of space group C2/m."]}, "run_times": {"this_property": ["r²SCAN+rVV10 single point with band energies, 6 runs (9 atoms, 48 k-points): from 7 s (bands at 69 k-points) to 16 s (bands at 286 k-points) on 16 vCPUs (AMD EPYC), summing to 70 s.", "BoltzTraP2, band interpolation and Boltzmann transport (9 atoms, 2 bands, 638 irreducible k-points): 26 s on 4 vCPUs (AMD EPYC).", "Together these used 20 vCPU-minutes."]}}